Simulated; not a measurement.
{"material": "amorphous SiO₂/largely crystalline HfO₂ with an oxide layer of 75% Zr and 25% Ti", "family": "dipole layers between amorphous silica and largely crystalline hafnia", "design": {"dopant": "Zr", "codopant": "Ti", "share": 25}, "added_cations_1e14_per_cm2": {"Ti": 1.81, "Zr": 5.44}, "method": "Learned potentials made this structure. NEP89 quenched the two films, and PET-MAD relaxed them, and then, with every mass set to 25 u, melted the middle of the stack at 5000 K, held it at 3200 K for 4.5 ps, cooled it to 1400 K in 9 ps and then to 100 K, and relaxed it. r²SCAN at 500 eV (PAW, Γ point, dipole correction) then relaxed it for up to 12 steps, towards 0.12 eV/Å. Atoms tagged 0 stayed where the potentials put them, and those tagged 2 moved as one body. The undoped stacks' and crystalline oxides' values were calculated beforehand in the DFT code, with the same PAW files. A threshold shift is the vacuum step of a blank, which is the same stack with a layer of HfO₂, less this stack's.", "check_against_measurements": "This method missed its check: for six elements, differences between mean shifts were 0.32 V off, where 0.25 was allowed and predicting no change gives 0.44. That supports a large change's direction, and not its size. The other quantities are unchecked. Measured with Ti alone, in other stacks: about +0.25 V for 1 nm of its oxide (Maeng et al., Applied Physics Letters 96, 082905, 2010). No measured shift was compared for Zr.", "limits": "There is no silicon channel, gate metal or fixed charge, and the layer was put at the interface by hand. The potentials have no explicit long-range electrostatics. PET-MAD's energies favour large dipoles more than r²SCAN's do, so it probably exaggerates differences between layers. The slab's free faces can set its gap. The melt's height is fixed by an assumed volume for each oxide, which the added thickness mostly repeats.", "note": "This is one small glass. Its step scatters from glass to glass by 0.6 to 1.2 V, depending on the layer, so only the mean of many is a prediction. A state's shares are as the DFT code divides it among the atoms, and another division would give other shares.", "zero_of_the_shifts": "The blank only adds HfO₂ to HfO₂, which should shift nothing, yet its vacuum step lies 0.26 ± 0.05 V from that of the stack with no layer, for an unknown cause. So the zero of these shifts is unsure by about that much, and those from the blank were mostly more negative than the measured ones. This layer's mean shift is negative from the blank and positive from the stack with no layer, so the calculation doesn't show which way it moves a threshold.", "threshold_shift_of_all_cells_V": {"mean": -0.047, "standard_error": 0.061, "cells": 127, "mean_from_the_stack_with_no_layer": 0.218}, "r2SCAN": {"vacuum_step_hafnia_less_silica_eV": -1.325, "slab_gap_eV": 3.555, "highest_filled_state_shares": {"Si": 0.02, "O": 0.95, "Hf": 0.02, "Zr": 0.0, "Ti": 0.0}, "lowest_empty_state_shares": {"Si": 0.0, "O": 0.22, "Hf": 0.04, "Zr": 0.04, "Ti": 0.71}, "threshold_shift_V": 0.364, "largest_force_left_eV_per_angstrom": 0.363, "dopants": {"Ti": {"effective_coordination_number": 4.07, "oxygen_bond_angstrom": 1.852, "share_of_its_oxygens_on_Si": 0.11, "share_of_its_oxygens_on_Hf": 0.67}, "Zr": {"effective_coordination_number": 5.44, "oxygen_bond_angstrom": 2.085, "share_of_its_oxygens_on_Si": 0.23, "share_of_its_oxygens_on_Hf": 0.58}}, "Si_O_Si_bridges": 44, "oxygens_on_one_Si": 8, "O_O_bonds": 0}, "structure_from_the_learned_potentials": {"cell_angstrom": [10.5, 10.5, 29.0], "elements": "Si O Si O O Si Si O Si O O O O Si O Si O O O O Si O Si O O Si Si Si O O O O Si O O Si O O O Si O O O Si O Si O O O O O O O Si Si O O O O O O O Si Si Si O Si O O Si O O Hf Hf Hf Hf Hf O O O Hf Hf O Hf Hf O O O O O O Hf O O O O O O Hf Hf O Hf O O O O O O Hf O O O Hf O Hf O Hf Hf O O O O O Hf O Hf O O O O O Hf Hf O Hf Hf O O O O O O O O O O O O O Zr O O O Ti O O Zr O Zr O Zr Zr Zr O O Ti O O", "tags": "111100101001000000000101111000010101001010100010101100110001111111110011222122222111221121121212111112121112121222121121221212121221122121112122111111111111111111111111", "positions_angstrom": [[7.252, 4.763, 9.161], [4.958, 2.424, 11.884], [0.881, 1.706, 11.269], [6.131, 8.401, 13.689], [0.617, 8.298, 5.774], [5.634, 7.336, 8.455], [5.511, 3.958, 11.551], [6.863, 6.361, 8.904], [0.883, 7.829, 13.916], [8.092, 10.269, 7.851], [0.619, 5.64, 5.91], [4.98, 8.151, 9.705], [3.835, 1.949, 5.284], [0.667, 4.243, 6.74], [4.625, 6.351, 7.629], [8.202, 0.136, 6.256], [4.425, 3.103, 7.526], [7.179, 9.641, 5.444], [0.771, 4.534, 8.338], [8.822, 2.155, 8.485], [4.677, 1.736, 8.364], [6.136, 3.953, 10.028], [8.435, 2.931, 7.118], [2.511, 9.161, 9.754], [6.475, 4.468, 12.723], [3.129, 6.056, 11.485], [3.883, 1.378, 11.278], [1.352, 7.004, 6.37], [7.817, 1.752, 6.133], [5.42, 7.312, 5.283], [9.778, 3.491, 6.418], [10.41, 9.042, 10.232], [3.579, 0.453, 5.927], [8.328, 2.523, 11.866], [2.006, 3.444, 6.307], [3.83, 8.826, 10.616], [9.753, 10.49, 5.776], [1.272, 7.04, 8.004], [4.395, 5.101, 11.377], [5.799, 8.831, 5.849], [4.21, 10.24, 11.436], [2.869, 7.014, 5.822], [2.399, 1.684, 12.024], [7.788, 0.97, 8.899], [6.238, 1.427, 8.688], [0.658, 9.84, 6.272], [8.592, 4.518, 10.063], [2.009, 0.063, 5.717], [10.332, 6.449, 10.121], [0.725, 9.852, 7.881], [8.103, 0.453, 10.392], [10.284, 0.837, 12.078], [3.978, 0.544, 7.505], [3.627, 3.347, 6.13], [10.102, 7.714, 11.121], [1.119, 0.907, 9.883], [5.976, 8.555, 7.442], [4.214, 4.76, 5.531], [7.401, 4.099, 7.641], [0.676, 7.649, 12.316], [8.65, 7.809, 11.852], [3.804, 1.758, 9.723], [9.234, 3.825, 11.41], [1.036, 5.935, 9.162], [8.651, 0.928, 11.863], [2.269, 5.553, 12.718], [1.063, 9.842, 9.438], [9.231, 4.816, 12.672], [4.566, 9.791, 5.366], [4.319, 6.324, 6.026], [0.254, 3.2, 11.093], [2.366, 5.916, 10.069], [6.779, 4.399, 22.186], [9.366, 2.646, 23.284], [4.116, 9.648, 23.277], [2.437, 1.375, 18.447], [9.368, 9.646, 23.282], [8.22, 0.9, 23.71], [5.37, 6.147, 21.701], [2.648, 6.148, 21.897], [1.532, 4.399, 22.188], [2.865, 6.378, 19.353], [3.66, 3.624, 14.221], [9.935, 2.239, 19.651], [9.366, 6.145, 23.284], [5.41, 4.402, 23.66], [8.704, 3.504, 15.276], [1.492, 4.975, 19.857], [0.16, 7.901, 23.65], [3.477, 2.704, 19.394], [5.706, 2.412, 17.627], [1.533, 7.899, 22.18], [1.107, 10.056, 17.624], [8.218, 4.399, 23.712], [10.072, 5.264, 17.355], [0.159, 4.394, 23.658], [6.908, 1.186, 15.88], [6.428, 4.399, 15.691], [2.495, 5.212, 14.602], [0.315, 9.369, 19.371], [4.032, 0.107, 18.53], [6.782, 7.894, 22.182], [4.446, 7.828, 19.187], [2.645, 2.651, 21.9], [6.337, 0.959, 20.084], [1.355, 3.524, 15.347], [8.105, 5.963, 18.752], [0.121, 2.641, 21.702], [5.41, 2.716, 19.576], [7.9, 6.145, 21.89], [6.466, 7.081, 17.346], [5.367, 2.657, 21.701], [6.783, 0.899, 22.182], [2.645, 9.65, 21.889], [10.256, 3.42, 16.533], [5.409, 0.9, 23.649], [2.818, 1.941, 14.661], [5.483, 9.559, 19.569], [8.219, 7.892, 23.71], [9.319, 4.037, 20.017], [7.895, 2.651, 21.896], [2.969, 7.903, 23.707], [9.835, 7.748, 18.738], [4.116, 2.65, 23.287], [1.631, 7.937, 20.067], [1.53, 0.899, 22.183], [6.816, 8.065, 20.118], [2.969, 0.897, 23.708], [0.878, 6.483, 14.793], [0.118, 9.65, 21.696], [5.41, 7.899, 23.653], [4.446, 7.017, 16.908], [6.233, 6.266, 19.358], [2.969, 4.402, 23.717], [4.118, 6.149, 23.286], [10.084, 5.7, 19.432], [5.368, 9.645, 21.694], [4.559, 5.451, 18.484], [9.763, 1.102, 16.182], [6.448, 4.349, 20.092], [0.125, 6.144, 21.703], [4.512, 8.949, 16.214], [0.159, 0.894, 23.656], [7.892, 9.646, 21.9], [2.531, 6.764, 17.508], [8.502, 2.568, 17.828], [2.288, 8.609, 14.105], [6.444, 9.961, 17.826], [1.214, 0.842, 20.048], [8.221, 0.358, 17.422], [8.91, 9.114, 16.681], [8.21, 6.773, 14.968], [4.286, 0.418, 14.547], [0.272, 10.171, 15.836], [3.996, 6.564, 15.036], [9.225, 0.313, 19.243], [4.243, 8.841, 14.204], [1.333, 0.583, 14.797], [5.026, 0.497, 16.601], [3.579, 7.658, 11.75], [8.51, 7.088, 17.067], [8.082, 8.578, 13.58], [7.795, 4.929, 14.124], [10.18, 8.85, 14.441], [8.034, 10.488, 13.001], [7.105, 2.978, 16.473], [3.265, 1.692, 16.587], [0.718, 2.586, 18.168]]}, "structure_after_r2SCAN": {"cell_angstrom": [10.5, 10.5, 29.0], "elements": "Si O Si O O Si Si O Si O O O O Si O Si O O O O Si O Si O O Si Si Si O O O O Si O O Si O O O Si O O O Si O Si O O O O O O O Si Si O O O O O O O Si Si Si O Si O O Si O O Hf Hf Hf Hf Hf O O O Hf Hf O Hf Hf O O O O O O Hf O O O O O O Hf Hf O Hf O O O O O O Hf O O O Hf O Hf O Hf Hf O O O O O Hf O Hf O O O O O Hf Hf O Hf Hf O O O O O O O O O O O O O Zr O O O Ti O O Zr O Zr O Zr Zr Zr O O Ti O O", "tags": "111100101001000000000101111000010101001010100010101100110001111111110011222122222111221121121212111112121112121222121121221212121221122121112122111111111111111111111111", "positions_angstrom": [[7.211, 4.76, 9.135], [4.861, 2.478, 11.903], [0.848, 1.724, 11.217], [5.964, 8.529, 13.498], [0.617, 8.298, 5.774], [5.634, 7.336, 8.455], [5.393, 4.003, 11.467], [6.863, 6.361, 8.904], [0.752, 7.939, 13.727], [8.092, 10.269, 7.851], [0.619, 5.64, 5.91], [4.953, 8.139, 9.707], [3.835, 1.949, 5.284], [0.667, 4.243, 6.74], [4.625, 6.351, 7.629], [8.202, 0.136, 6.256], [4.425, 3.103, 7.526], [7.179, 9.641, 5.444], [0.771, 4.534, 8.338], [8.822, 2.155, 8.485], [4.677, 1.736, 8.364], [6.056, 3.966, 9.97], [8.435, 2.931, 7.118], [2.469, 9.129, 9.728], [6.376, 4.515, 12.605], [2.994, 6.063, 11.549], [3.844, 1.381, 11.275], [1.352, 7.004, 6.37], [7.817, 1.752, 6.133], [5.42, 7.312, 5.283], [9.778, 3.491, 6.418], [10.335, 9.095, 10.185], [3.579, 0.453, 5.927], [8.313, 2.585, 11.817], [2.006, 3.444, 6.307], [3.778, 8.804, 10.584], [9.753, 10.49, 5.776], [1.272, 7.04, 8.004], [4.255, 5.11, 11.298], [5.799, 8.831, 5.849], [4.116, 10.224, 11.455], [2.869, 7.014, 5.822], [2.369, 1.772, 11.983], [7.788, 0.97, 8.899], [6.238, 1.427, 8.688], [0.658, 9.84, 6.272], [8.558, 4.502, 9.991], [2.009, 0.063, 5.717], [10.174, 6.505, 10.0], [0.725, 9.852, 7.881], [8.069, 0.47, 10.392], [10.24, 0.878, 12.02], [3.978, 0.544, 7.505], [3.627, 3.347, 6.13], [9.98, 7.754, 11.042], [1.152, 0.898, 9.871], [5.976, 8.555, 7.442], [4.214, 4.76, 5.531], [7.401, 4.099, 7.641], [0.651, 7.631, 12.146], [8.578, 7.905, 11.818], [3.812, 1.73, 9.722], [9.248, 3.838, 11.306], [0.949, 5.959, 9.155], [8.609, 0.982, 11.848], [2.216, 5.569, 12.817], [1.031, 9.839, 9.43], [9.302, 4.875, 12.52], [4.566, 9.791, 5.366], [4.319, 6.324, 6.026], [0.25, 3.212, 10.977], [2.206, 5.96, 10.15], [6.495, 4.28, 21.771], [9.083, 2.527, 22.87], [3.832, 9.529, 22.862], [2.218, 1.422, 18.108], [9.085, 9.526, 22.867], [7.936, 0.78, 23.295], [5.086, 6.028, 21.286], [2.364, 6.029, 21.482], [1.249, 4.28, 21.774], [2.604, 6.232, 18.808], [3.694, 3.937, 14.551], [9.648, 2.127, 19.217], [9.082, 6.025, 22.869], [5.126, 4.282, 23.246], [8.549, 3.265, 14.875], [1.256, 4.888, 19.382], [-0.124, 7.782, 23.236], [3.205, 2.794, 19.025], [5.478, 2.486, 17.229], [1.249, 7.78, 21.766], [1.014, 9.983, 17.19], [7.934, 4.28, 23.298], [9.835, 5.138, 16.943], [-0.125, 4.275, 23.243], [6.731, 1.206, 15.549], [6.675, 4.684, 15.729], [2.342, 5.443, 14.791], [0.129, 9.298, 18.875], [3.858, 0.259, 18.267], [6.498, 7.775, 21.767], [3.968, 7.935, 18.578], [2.362, 2.532, 21.486], [6.124, 0.865, 19.706], [1.199, 3.64, 15.018], [7.912, 5.892, 18.397], [-0.163, 2.522, 21.288], [5.133, 2.596, 19.194], [7.616, 6.026, 21.476], [6.241, 7.06, 17.027], [5.083, 2.538, 21.286], [6.499, 0.78, 21.768], [2.362, 9.53, 21.474], [10.101, 3.317, 16.121], [5.125, 0.781, 23.234], [2.798, 2.239, 14.342], [5.212, 9.513, 19.153], [7.936, 7.772, 23.295], [9.143, 3.965, 19.609], [7.611, 2.531, 21.481], [2.685, 7.783, 23.293], [9.582, 7.762, 18.097], [3.832, 2.531, 22.872], [1.292, 7.748, 19.599], [1.246, 0.779, 21.768], [6.44, 7.941, 19.713], [2.685, 0.778, 23.293], [0.687, 6.674, 14.689], [-0.166, 9.531, 21.282], [5.126, 7.78, 23.239], [4.327, 7.244, 16.559], [6.061, 6.101, 18.999], [2.685, 4.283, 23.303], [3.834, 6.03, 22.872], [9.859, 5.631, 19.025], [5.085, 9.525, 21.279], [4.358, 5.407, 18.262], [9.654, 0.988, 15.844], [6.259, 4.176, 19.686], [-0.159, 6.025, 21.289], [4.262, 9.137, 15.893], [-0.124, 0.775, 23.242], [7.608, 9.527, 21.485], [2.442, 6.309, 16.839], [8.3, 2.48, 17.5], [2.05, 8.869, 14.008], [6.201, 9.98, 17.477], [0.954, 0.741, 19.633], [8.01, 0.183, 16.868], [8.218, 8.947, 15.911], [8.136, 6.733, 14.571], [4.17, 0.617, 14.224], [0.405, 10.299, 15.332], [3.89, 6.892, 14.662], [9.021, 0.162, 18.691], [4.066, 8.973, 13.85], [1.243, 0.948, 14.374], [4.831, 0.616, 16.25], [3.496, 7.688, 11.762], [8.264, 6.941, 16.634], [7.92, 8.689, 13.576], [7.796, 4.881, 13.877], [10.07, 9.015, 14.145], [7.939, 10.617, 12.996], [6.998, 3.004, 16.24], [3.027, 1.719, 16.273], [0.474, 2.527, 17.8]]}, "run_times": ["melt and quench of 2 cells with the learned potential PET-MAD, 64 runs (168 atoms): 2,771 to 4,837 s each on 4 vCPUs (AMD EPYC, Intel Xeon).", "r²SCAN relaxation, 128 runs (168 atoms): 106 to 725 s each on 16 vCPUs (AMD EPYC, Intel Xeon).", "HSE06 single point, 4 runs (168 atoms): 511 to 561 s each on 16 vCPUs (AMD EPYC)."]}